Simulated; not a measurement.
{"formula": "BaGa4O7", "space_group": "Pmn2_1", "property": "Seebeck coefficient against doping and temperature", "of": {"carriers": "holes"}, "method": {"name": "Boltzmann equation at a constant relaxation time, on r²SCAN's bands with spin–orbit coupling", "program": "The DFT code and BoltzTraP2 26.3.1", "known_error": "In our only tests with gaps over 1 eV in r²SCAN, on three oxides and TiCoSb, whose gaps reach 2.2 eV, it fell short of all 14 measured coefficients, typically by a third. Our checks add no k-points between the lines that a note describes, so a value can occasionally be off by several times what they show, above all where many bands cross near an edge, as in a supercell."}, "notes": ["Each mass is that of one parabolic band with as many holes and the same conductivity or Seebeck coefficient.", "While one sign of carrier conducts, the coefficient depends on how the relaxation time changes with energy, and not on its length. The second set of values has scattering in proportion to the density of states, which in doped crystals missed measurements by more, nearly always falling short, and sometimes had the wrong sign.", "Doping only moves the Fermi level in the static crystal's bands, which is crude at 10²¹ per cm³. Phonon drag and polarons are left out, and whether the crystal can be so doped or so heated isn't calculated.", "The remaining notes are on the crystal's structure and ground state.", "The gap in r²SCAN is typically 20 to 30% too narrow, by our tests."], "caution": "Some of these results are doubtful; see the notes after them.", "values": {"net_doping_per_cm3": [1e+18, 1e+19, 1e+20, 1e+21], "seebeck_coefficient_microvolt_per_K": {"300 K": [697, 499, 302, 117], "600 K": [766, 568, 370, 174], "900 K": [807, 609, 410, 214]}, "seebeck_coefficient_with_scattering_by_density_of_states_microvolt_per_K": {"300 K": [651, 452, 257, 75], "600 K": [727, 529, 331, 136], "900 K": [772, 573, 375, 178]}, "seebeck_coefficient_by_axis_microvolt_per_K": {"a": {"300 K": [776, 578, 385, 217], "600 K": [900, 702, 504, 307], "900 K": [930, 732, 533, 333]}, "b": {"300 K": [674, 475, 277, 88], "600 K": [754, 556, 358, 169], "900 K": [816, 618, 420, 229]}, "c": {"300 K": [703, 504, 308, 122], "600 K": [763, 565, 367, 168], "900 K": [795, 596, 398, 198]}}, "conductivity_over_relaxation_time_1e18_per_ohm_m_s": {"300 K": [0.0057, 0.057, 0.56, 4.5], "600 K": [0.0035, 0.035, 0.35, 3.0], "900 K": [0.0024, 0.024, 0.24, 2.1]}, "conductivity_over_relaxation_time_by_axis_1e18_per_ohm_m_s": {"a": {"300 K": [0.00022, 0.0022, 0.022, 0.25], "600 K": [0.00034, 0.0034, 0.034, 0.37], "900 K": [0.00042, 0.0042, 0.042, 0.44]}, "b": {"300 K": [0.004, 0.04, 0.39, 2.7], "600 K": [0.0021, 0.021, 0.2, 1.7], "900 K": [0.0014, 0.014, 0.14, 1.2]}, "c": {"300 K": [0.013, 0.13, 1.3, 11], "600 K": [0.0081, 0.081, 0.8, 7.0], "900 K": [0.0053, 0.053, 0.52, 4.7]}}, "fermi_level_below_the_valence_band_top_eV": {"300 K": [-0.15, -0.09, -0.03, 0.04], "600 K": [-0.37, -0.25, -0.13, 0.0], "900 K": [-0.6, -0.42, -0.24, -0.06]}, "conductivity_mass_in_electron_masses": {"300 K": [4.9, 4.9, 5.1, 6.2], "600 K": [8.0, 8.0, 8.1, 9.4], "900 K": [12, 12, 12, 13]}, "seebeck_mass_in_electron_masses": {"300 K": [4.8, 4.8, 4.8, 4.4], "600 K": [4.1, 4.1, 4.1, 3.8], "900 K": [3.8, 3.8, 3.8, 3.6]}, "highest_power_factor_over_relaxation_time_1e10_W_per_m_K2_s": {"300 K": 7.3, "600 K": 9.2, "900 K": 9.7}, "doping_at_that_power_factor_per_cm3": {"300 K": 4e+20, "600 K": 8e+20, "900 K": 1e+21}, "seebeck_coefficient_at_that_power_factor_microvolt_per_K": {"300 K": 179, "600 K": 190, "900 K": 214}, "gap_of_these_bands_eV": 3.49}, "structure": {"cell": {"a": 13.109, "b": 5.237, "c": 4.985}, "sites": [["Ba", "2a", 0, 0.1772, 0], ["Ga", "4b", 0.1172, 0.6782, 0.4955], ["Ga", "4b", 0.249, 0.1871, 0.4841], ["O", "2a", 0, 0.8244, 0.3799], ["O", "4b", 0.1265, 0.7232, 0.8597], ["O", "4b", 0.1282, 0.3399, 0.4109], ["O", "4b", 0.2319, 0.8505, 0.3551]], "relaxed_in": "r²SCAN", "starting_structure": "a calculated one from the Alexandria database"}, "ground_state": {"method": "r²SCAN", "program": "dft", "energy_above_hull_meV_per_atom": 37, "magnetic_order": "none"}, "notes_on_the_results": {"notes": ["The bands have a gap of 3.49 eV, against a gap of 3.49 eV without spin–orbit coupling.", "The sums count the calculated bands' states within 1.2 eV of the band edges, with BoltzTraP2's limit on the Fermi function's argument (fd._FD_XMAX) set to 60. For the second set, our script finds the mean squared velocity at each energy in bins of 0.005 meV, on up to eight randomly shifted k-meshes.", "BoltzTraP2 interpolated the bands from 396 k-points that symmetry leaves distinct, and misses further points near the edges by about 1 meV. The crystal's lattice planes lie up to 13.1 Å apart, so each k-point near a band edge was put on a line of 16 across the zone, at right angles to those planes. As a check, the sums were repeated with lines of half as many, and with a Fourier series that is smoother from one line to the next, each time with other random shifts. That changes the given tables of Seebeck coefficients and conductivities by 5% or less, with a coefficient's size taken as at least 86 μV/K and at most 500.", "The values without an axis are for grains of all orientations side by side. It can conduct under 5% as well along a as it does at best, so the coefficient there is of little use.", "The highest power factor is sought among the dopings of 10¹⁷ to 10²¹ per cm³ that give the coefficient the carriers' own sign, and leave the Fermi level within 0.5 eV of the gap. At 900 K it is still rising at one of those limits.", "The remaining notes are on the crystal's structure and ground state.", "The crystal lies 37 meV per atom above another structure of this formula, one built by analogy with a form of BaFe₄O₇, in space group P6_3/m."]}, "run_times": {"this_property": ["r²SCAN+SOC single point with band energies, 3 runs (24 atoms, 32 k-points): from 39 s (bands at 27 k-points) to 81 s (bands at 55 k-points) on 16 vCPUs (AMD EPYC), summing to 2.8 min.", "r²SCAN+SOC single point with band energies, 2 runs (24 atoms, 32 k-points, bands at 156 k-points): 3.0 to 4.2 min each on 16 vCPUs (Intel Xeon).", "BoltzTraP2, band interpolation and Boltzmann transport, 3 runs (24 atoms, 36 bands): from 30 s (214 irreducible k-points) to 48 s (396 irreducible k-points) on 4 vCPUs (AMD EPYC), summing to 2.0 min.", "Together these used 2.8 vCPU-hours."]}}